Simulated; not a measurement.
{"formula": "MgIn6Ga2", "space_group": "Immm", "property": "electric field gradients and quadrupole couplings", "method": {"name": "r²SCAN", "program": "dft", "known_error": "In our tests on 74 crystals, 83 quadrupole couplings of various elements lay typically 10% from the measured ones, and within 25% four times in five, though small ones can be far off."}, "notes": ["The gradients are for atoms at rest. Vzz is the tensor's principal value of largest size. A coupling is the size of eQVzz/h, for the isotope's tabulated quadrupole moment Q (Stone, IAEA, INDC(NDS)-0833, 2021). A site's number counts its element's sites in the structure's order.", "Spin–orbit coupling is left out, which can move the gradients at and beside In. In our tests it moved some heavy elements' by next to nothing, and Bi's in Bi₂Se₃ by over half.", "At Mg, In1 and In2, a coarser mesh of k-points may change the gradient by up to a quarter, or by 0.04 × 10²¹ V/m² where it is small."], "caution": "Some of these results are doubtful; see the notes after them.", "values": {"sites": {"Mg": {"Vzz_1e21_V_per_m2": 1.29, "asymmetry": 0.23, "isotope": "25Mg", "quadrupole_coupling_size_MHz": 6.19, "highest_NQR_line_MHz": 1.84}, "In1": {"Vzz_1e21_V_per_m2": 2.3, "asymmetry": 0.93, "isotope": "115In", "quadrupole_coupling_size_MHz": 43.0, "highest_NQR_line_MHz": 6.64}, "In2": {"Vzz_1e21_V_per_m2": 4.09, "asymmetry": 0.67, "isotope": "115In", "quadrupole_coupling_size_MHz": 76.4, "highest_NQR_line_MHz": 12.3}, "Ga": {"Vzz_1e21_V_per_m2": -3.01, "asymmetry": 0.27, "Vzz_axis": "along c", "isotope": "69Ga", "quadrupole_coupling_size_MHz": 12.4, "highest_NQR_line_MHz": 6.3}}}, "structure": {"cell": {"a": 3.105, "b": 10.904, "c": 12.912}, "sites": [["Mg", "2a", 0, 0, 0], ["In", "4h", 0, 0.1626, 0.5], ["In", "8l", 0, 0.3488, 0.3232], ["Ga", "4j", 0.5, 0, 0.3605]], "relaxed_in": "r²SCAN", "starting_structure": "a calculated one from the Alexandria database"}, "ground_state": {"method": "r²SCAN", "program": "dft", "energy_above_hull_meV_per_atom": 73, "magnetic_order": "none"}, "notes_on_the_results": {"notes": ["By Löwdin's projections, Ga's p orbital along the axis of Vzz holds 0.66 electrons, and the two across it 0.59 each on average. These counts move charge from anions to cations, so they compare only between sites with like neighbours, and to about 0.03 electron. In our tests an imbalance of under 0.2 electron followed the gradient poorly.", "Where the asymmetry is near 1, Vzz's sign and axis say little.", "The remaining notes are on the crystal's structure and ground state.", "The crystal's relaxation moved far from the starting structure."]}, "run_times": {"this_property": ["r²SCAN single point with electric field gradients, 2 runs (9 atoms): 17 s (1,029 k-points) and 22 s (1,920 k-points) on 16 vCPUs (AMD EPYC).", "r²SCAN single point (9 atoms, 432 k-points): 39 s on 4 vCPUs (Intel Xeon).", "Together these used 13 vCPU-minutes."]}}